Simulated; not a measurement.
{"material": "amorphous Si₄₅Te₅₅", "family": "selector and phase-change alloys", "design": {"base": "Te", "second": "Si", "second_percent": 45, "third": null, "third_percent": 0, "fourth": null, "fourth_percent": 0}, "nominal_atomic_percent": {"Si": 45.0, "Te": 55.0}, "method": "One cell of this glass, which learned potentials quenched from the melt and DFT then relaxed. One cell's values scatter about the glass's. The melts were cooled under a load, which was chosen to bring six trial glasses near their measured densities. So fast a quench leaves more disorder than a real glass has, and the composition may really crystallise or unmix. VASP then calculated the cells in r²SCAN+rVV10 at one k-point, without spin. A cell counts as relaxed if no force is over 0.15 eV/Å. A learned potential proposes how the ions follow a strain or a field, and directions in which it slides are pinned. That can leave one cell's modulus a fifth too high. The moduli are Voigt's averages, an upper bound. Neighbours are counted within 0.4 Å of the sum of their covalent radii but not across four-membered rings, and their means are over the atoms. The mean bond length averages each kind of bond's median. The formation energy is from the elements' crystals and molecules, whose runs had their own cutoff and k-meshes, with no correction. The electrons' responses are plain r²SCAN's. The spectrum is of independent electrons on a finer mesh, with the empty bands raised by HSE06's shift. Tauc's line is fitted where α is 100,000 to 400,000 per cm. The index is at 1550 nm, from that spectrum alone. The index leaves out the defects' absorption, below the Tauc gap or under 0.25 eV in r²SCAN. A nearly gapless cell's index can be a fifth from the others'.", "check_against_measurements": {"summary": "Against measurements on chalcogenide films and glasses, this method's mean error, and its root-mean-square error in a change, were: density 3% low and 4% (32 cases, and 1 with no value); Young's modulus 14% low and 20% (32 cases); index 7% high and 11% (18 cases); dielectric constant κ 4% high and 24% (8 cases, and 2 with no value); Tauc gap 22% low and 29% (27 cases). Over amorphous materials of all sorts, they were 1% high and 2% for 50 bond lengths, and 1% high and 13% for 53 coordination numbers. Between like materials the Tauc gap did no better than predicting no change. There were too few cases to judge dielectric constant κ. No formation energy or thermal conductivity was compared.", "properties": {"density": {"bar": "met", "least_change_taken_as_resolved": "10%"}, "Young's modulus": {"bar": "missed, with an error in a change of 20%, against a bar of 13% and 44% for predicting no change", "least_change_taken_as_resolved": "22%"}, "refractive index": {"bar": "missed, with an error in a change of 11%, against a bar of 3.5% and 22% for predicting no change", "least_change_taken_as_resolved": "13%"}, "mean bond length": {"bar": "missed, with an error in a change of 2.7% among films, against a bar of 2% and 22% for predicting no change", "least_change_taken_as_resolved": "4%"}, "mean coordination number": {"bar": "missed, with an error in a change of 13% (15% among films), against a bar of 10% and 69% for predicting no change", "least_change_taken_as_resolved": "17%"}}, "failed": {"Tauc gap, between like materials": "an error in a change of 29%, against a bar of 9% and 24% for predicting no change"}}, "atoms_in_the_cell": {"Si": 45, "Te": 55}, "density_g_per_cm3": 4.241, "youngs_modulus_gpa": 28.719, "mean_coordination": 2.9, "mean_bond_length_angstrom": 2.499, "formation_energy_ev_per_atom": 0.033, "static_dielectric_constant": 10.205, "refractive_index": 3.024, "tauc_gap_ev": 1.27, "bulk_modulus_gpa": 18.421, "shear_modulus_gpa": 11.579, "electronic_dielectric_constant": 8.536, "hse06_gap_between_levels_at_gamma_ev": 1.204, "failures": [], "structure_from_the_learned_potential": {"cubic_cell_side_angstrom": 14.783, "positions_angstrom": {"Si": [[4.311, 5.83, 10.484], [4.578, 9.463, 11.93], [10.306, 5.178, 6.55], [12.883, 6.556, 3.599], [7.687, 2.228, 1.06], [6.374, 3.734, 12.749], [5.739, 2.504, 14.634], [5.635, 12.253, 3.999], [8.408, 7.355, 4.025], [5.65, 7.201, 9.077], [1.38, 1.296, 10.123], [14.324, 0.507, 11.385], [4.898, 0.311, 14.223], [2.794, 12.928, 5.249], [8.536, 3.914, 2.481], [0.538, 2.51, 8.333], [4.833, 9.18, 8.044], [9.945, 12.283, 6.204], [2.023, 2.142, 13.693], [7.06, 13.195, 2.312], [8.494, 2.782, 12.202], [11.451, 8.993, 6.528], [1.766, 10.866, 6.016], [0.935, 6.593, 12.038], [6.745, 10.373, 4.828], [13.312, 11.694, 12.964], [10.211, 10.917, 12.548], [6.901, 9.647, 11.944], [2.54, 6.324, 13.742], [11.615, 4.803, 4.59], [1.581, 9.741, 14.084], [12.961, 1.169, 4.537], [0.393, 0.486, 7.071], [13.557, 5.566, 1.533], [8.99, 10.977, 4.494], [11.421, 3.004, 9.646], [1.538, 0.184, 5.045], [10.719, 3.362, 2.953], [4.423, 7.037, 12.489], [13.792, 9.21, 5.939], [2.424, 4.201, 0.048], [8.158, 5.76, 5.737], [4.902, 3.542, 10.905], [3.154, 1.96, 11.558], [10.119, 8.933, 4.556]], "Te": [[4.543, 14.652, 11.754], [0.257, 10.393, 4.044], [12.157, 12.578, 4.955], [4.437, 3.855, 1.519], [10.067, 2.822, 7.496], [2.628, 0.253, 0.498], [10.698, 0.925, 3.569], [13.437, 5.607, 12.31], [7.097, 10.018, 7.279], [14.29, 1.809, 13.515], [9.093, 6.282, 1.837], [8.691, 14.185, 6.958], [13.584, 4.256, 9.106], [3.818, 10.656, 9.799], [0.099, 12.829, 11.347], [13.252, 7.316, 14.497], [3.365, 8.885, 5.998], [7.022, 0.784, 3.053], [5.105, 13.579, 6.084], [14.525, 11.136, 0.337], [9.446, 1.472, 14.199], [0.063, 10.48, 7.87], [11.912, 8.778, 2.778], [9.804, 8.871, 13.933], [6.448, 2.717, 9.049], [1.892, 5.959, 9.729], [14.699, 0.028, 3.13], [5.953, 5.787, 7.011], [11.17, 6.995, 8.087], [6.523, 6.129, 13.642], [14.64, 6.853, 5.444], [7.17, 9.425, 14.455], [7.228, 3.707, 4.623], [2.137, 7.882, 0.907], [8.19, 11.714, 11.243], [10.177, 4.483, 11.329], [6.485, 13.165, 14.643], [0.945, 9.081, 11.731], [3.013, 2.223, 4.878], [3.359, 12.075, 2.902], [2.526, 3.661, 7.288], [7.773, 7.871, 10.309], [6.228, 8.399, 3.382], [11.915, 0.624, 10.429], [3.71, 11.057, 13.699], [9.292, 12.023, 2.22], [11.938, 3.764, 0.791], [11.246, 12.943, 13.658], [12.296, 9.821, 11.587], [12.681, 14.64, 6.798], [8.089, 0.997, 10.482], [0.949, 4.379, 2.082], [10.692, 10.785, 8.119], [13.715, 3.485, 5.196], [2.064, 14.141, 8.6]]}}, "structure_relaxed_by_dft": {"cubic_cell_side_angstrom": 14.801, "positions_angstrom": {"Si": [[4.358, 5.854, 10.488], [4.594, 9.447, 11.93], [10.329, 5.157, 6.55], [12.898, 6.519, 3.597], [7.695, 2.259, 1.067], [6.404, 3.743, 12.721], [5.768, 2.553, 14.631], [5.643, 12.284, 4.054], [8.447, 7.354, 4.032], [5.72, 7.226, 9.123], [1.422, 1.326, 10.109], [14.409, 0.535, 11.393], [4.918, 0.38, 14.244], [2.769, 12.925, 5.322], [8.54, 3.917, 2.511], [0.527, 2.482, 8.302], [4.853, 9.164, 8.084], [9.928, 12.255, 6.187], [2.042, 2.212, 13.68], [7.024, 13.223, 2.342], [8.508, 2.755, 12.179], [11.448, 8.975, 6.528], [1.777, 10.848, 6.053], [0.95, 6.62, 12.044], [6.751, 10.388, 4.865], [13.351, 11.785, 13.004], [10.189, 11.015, 12.674], [6.904, 9.676, 11.97], [2.559, 6.366, 13.748], [11.626, 4.779, 4.584], [1.574, 9.772, 14.102], [12.962, 1.151, 4.496], [0.381, 0.424, 7.093], [13.539, 5.53, 1.514], [8.993, 10.947, 4.494], [11.499, 2.996, 9.664], [1.497, 0.134, 5.061], [10.711, 3.31, 2.983], [4.458, 7.033, 12.506], [13.791, 9.178, 5.934], [2.433, 4.255, 0.018], [8.2, 5.752, 5.734], [4.919, 3.573, 10.9], [3.166, 2.029, 11.552], [10.148, 8.925, 4.546]], "Te": [[4.518, 14.706, 11.77], [0.303, 10.339, 4.055], [12.179, 12.533, 4.968], [4.457, 3.925, 1.48], [10.131, 2.785, 7.51], [2.641, 0.321, 0.478], [10.698, 0.855, 3.531], [13.462, 5.62, 12.286], [7.114, 10.026, 7.316], [14.328, 1.822, 13.535], [9.136, 6.276, 1.849], [8.645, 14.198, 6.804], [13.637, 4.26, 9.09], [3.758, 10.612, 9.822], [0.132, 12.863, 11.357], [13.186, 7.278, 14.504], [3.415, 8.89, 6.011], [7.061, 0.801, 3.067], [5.082, 13.579, 6.161], [14.55, 11.194, 0.353], [9.404, 1.44, 14.199], [0.064, 10.403, 7.889], [11.976, 8.777, 2.803], [9.759, 8.97, 14.058], [6.511, 2.819, 9.045], [1.933, 5.983, 9.743], [14.709, 14.768, 3.118], [6.019, 5.839, 7.031], [11.151, 6.987, 8.108], [6.608, 6.127, 13.569], [14.653, 6.81, 5.453], [7.08, 9.46, 14.495], [7.186, 3.729, 4.634], [2.131, 7.906, 0.907], [8.176, 11.804, 11.353], [10.207, 4.465, 11.341], [6.451, 13.216, 14.688], [0.857, 9.114, 11.777], [2.855, 2.248, 4.787], [3.357, 12.128, 2.961], [2.539, 3.593, 7.251], [7.85, 7.938, 10.322], [6.264, 8.416, 3.413], [12.028, 0.604, 10.382], [3.715, 11.059, 13.688], [9.26, 12.045, 2.243], [11.905, 3.73, 0.801], [11.3, 13.035, 13.75], [12.254, 9.893, 11.698], [12.658, 14.606, 6.784], [8.08, 0.983, 10.46], [0.933, 4.366, 2.044], [10.708, 10.792, 8.129], [13.73, 3.454, 5.167], [2.074, 14.137, 8.633]]}}, "run_times": ["melt and quench on a learned NEP in LAMMPS, and an anneal on PET-MAD-S 1.6, 6 runs (100 atoms): 1,010 to 1,794 s each on 4 vCPUs (AMD EPYC).", "r²SCAN+rVV10 relaxation in VASP, 6 runs (100 atoms): 280 to 1,405 s each on 16 vCPUs (AMD EPYC, Intel Xeon).", "r²SCAN response to a field in VASP, 4 runs (100 atoms): 1,554 to 2,436 s each on 16 vCPUs (AMD EPYC).", "r²SCAN+rVV10 force constants in VASP, 4 runs (100 atoms): 499 to 874 s each on 16 vCPUs (AMD EPYC, Intel Xeon).", "r²SCAN+rVV10 elastic constants in VASP, 6 runs (100 atoms): 802 to 1,145 s each on 16 vCPUs (AMD EPYC, Intel Xeon).", "HSE06 levels in VASP, 4 runs (100 atoms): 128 to 228 s each on 16 vCPUs (AMD EPYC).", "r²SCAN optical spectrum in VASP, 4 runs (100 atoms): 357 to 575 s each on 16 vCPUs (AMD EPYC, Intel Xeon)."]}